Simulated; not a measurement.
{"formula": "K3Tl2CaO6", "space_group": "C2/m", "property": "relaxed structure and formation energy", "method": {"name": "r²SCAN", "program": "our DFT code", "known_error": "On oxides and halides in our tests, it missed measured formation enthalpies by 0.07 eV per atom and volumes by 1% on average. Its competing phases and elements may have used any of our builds. Put on one zero, their energies agreed within 0.13 meV per atom in nine of ten, but about one magnetic run in fifty ended in another state."}, "notes": ["A learned potential took the relaxation's first steps, and DFT finished it. No distortion of lower symmetry was looked for, except any that an order of spins or orbitals brings, so the crystal may be unstable against one.", "The values with spin–orbit coupling rest on a further run, with no atom moved and the spins started along c. All the others leave it out. In our tests on six compounds, our DFT code and VASP differed by 0.01 eV per atom on average in the coupling's effect on the formation energy.", "The hull is built from a list of measured and predicted phases of these elements, in the same method. Most of those were relaxed by a learned potential and then loosely by DFT, which in a few left the potential's cell as it was.", "Without spin–orbit coupling, which lowers free atoms of Tl, Pb, Bi and Po, the cohesive energy is too high.", "A label such as K1 counts that element's sites, in the structure's order.", "The formation energy is relative to bcc K, hcp Tl, fcc Ca and O₂ molecules.", "Our list of phases has no other structure of this formula, so none was compared.", "By the formula's charges, its anions' p bands have holes, which r²SCAN tends to spread too far. A real crystal would probably trap those, on single anions or between two, and so have a wider gap.", "r²SCAN can choose the wrong magnetic order, or give one to a crystal that really has none."], "caution": "Some of these results are doubtful; see the notes after them.", "structure": {"cell": {"a": 6.067, "b": 10.164, "c": 6.502, "beta": 108.83}, "sites": [["K", "2a", 0, 0, 0], ["K", "4g", 0, 0.3353, 0], ["Tl", "4h", 0, 0.1698, 0.5], ["Ca", "2d", 0, 0.5, 0.5], ["O", "4i", 0.2146, 0, 0.69], ["O", "8j", 0.2308, 0.3263, 0.6999]], "relaxed_in": "r²SCAN", "before_relaxation": {"source": "a calculated one from the Alexandria database", "space_group": "C2/m", "cell": {"a": 6.061, "b": 10.47, "c": 6.553, "beta": 108.04}, "sites": [["K", "2a", 0, 0, 0], ["K", "4g", 0, 0.3341, 0], ["Tl", "4h", 0, 0.1668, 0.5], ["Ca", "2d", 0, 0.5, 0.5], ["O", "4i", 0.222, 0, 0.6964], ["O", "8j", 0.2368, 0.3282, 0.6974]]}}, "values": {"formation_energy_eV_per_atom": -1.457, "energy_above_hull_meV_per_atom": 64, "cohesive_energy_eV_per_atom": 3.61, "band_gap_eV": 0.12, "gap_is_direct": true, "least_direct_gap_eV": 0.12, "density_g_per_cm3": 5.79, "volume_Å3_per_atom": 15.81, "magnetic_order": "ferromagnetic", "kind_of_order_is_decided_in_this_method": false, "net_moment_μB_per_formula_unit": 1.0, "formation_energy_with_spin_orbit_eV_per_atom": -1.444, "band_gap_with_spin_orbit_eV": 0.12, "dimensions_of_bonding": 3, "is_polar": false, "nearest_neighbours_Å": {"Tl–O": 2.24, "Ca–O": 2.36, "K–O": 2.67}, "neighbours": {"K1": "6 O (2 at 2.73 and 4 at 2.75 Å) [KO₆ octahedron, angles 78 to 102°]", "K2": "6 O (2 at 2.67, 2 at 2.75 and 2 at 2.76 Å) [KO₆ octahedron, angles 75 to 105°]", "Tl": "6 O (2 at 2.24, 2 at 2.27 and 2 at 2.39 Å) [TlO₆ octahedron, angles 81 to 95°]", "Ca": "6 O (4 at 2.36 and 2 at 2.43 Å) [CaO₆ octahedron, angles 83 to 97°]", "O1": "2 Tl at 2.27 Å, 1 Ca at 2.43 Å and 3 K (1 at 2.73 and 2 at 2.76 Å)", "O2": "2 Tl at 2.24 and 2.39 Å, 1 Ca at 2.36 Å and 3 K (1 at 2.67 and 2 at 2.75 Å)"}, "shortest_distances_of_other_pairs_Å": {"K–K": 3.35, "Tl–Ca": 3.36, "Tl–Tl": 3.44, "K–Ca": 3.66, "K–Tl": 3.66}, "lowest_mixture_of_other_formulas": [{"formula": "KTlO2", "space_group": "R-3m", "share_of_atoms": 0.667, "formation_energy_eV_per_atom": -1.182, "structure_is_from": "the Materials Project"}, {"formula": "CaO", "space_group": "Fm-3m", "share_of_atoms": 0.167, "formation_energy_eV_per_atom": -3.219, "structure_is_from": "the Materials Project"}, {"formula": "K2O2", "space_group": "Cmce", "share_of_atoms": 0.167, "formation_energy_eV_per_atom": -1.18, "structure_is_from": "the Materials Project"}], "energy_above_that_mixture_meV_per_atom": 64}, "notes_on_the_results": {"notes": ["Through its 6 O, Tl shares edges with 3 Tl and 3 Ca. Through its 6 O, Ca shares edges with 6 Tl. That count leaves out K.", "The magnetic order is undecided, since the lowest states are too close to rank with confidence.", "The gap depends on the order: in r²SCAN and on the same k-points, another state, with opposed spins and no net moment, has a gap that is 0.13 eV wider.", "The band gap is direct, at the zone-boundary point k = (0.5, 0.5, 0). Both edges of the gap belong to the minority spin. The conduction bands are as low at a point near k = (0, 0.5, 0.5), to within 0.01 eV. Here k is in the reciprocal axes of the conventional cell.", "Spin–orbit coupling changes the gap by at most a third, and on average narrows the direct gaps by under a third of the least one, so the bands are taken not to be inverted by it."]}, "run_times": {"relaxation_and_ground_state": ["The learned potential PET-MAD, first guess at the structure, which DFT may not use (12 atoms): 14 s on 4 vCPUs (AMD EPYC).", "Our DFT code, r²SCAN single point, 6 runs (12 atoms): from 20 s to 41 s (both of those: 100 k-points, spin-polarised, light settings) on 4 vCPUs (Intel Xeon), summing to 3.1 min.", "Our DFT code, r²SCAN single point, 14 runs (spin-polarised): from 6 s (12 atoms, 128 k-points, light settings) to 31 s (24 atoms, 64 k-points, light settings) on 16 vCPUs (Intel Xeon), summing to 3.6 min.", "Our DFT code, r²SCAN relaxation (12 atoms, 192 k-points, spin-polarised, 9 steps): 32 s on 16 vCPUs (Intel Xeon).", "Our DFT code, r²SCAN single point with band energies, 3 runs (12 atoms, 240 k-points, spin-polarised): from 19 s (bands at 87 k-points) to 40 s (bands at 215 k-points) on 16 vCPUs (Intel Xeon), summing to 81 s.", "Our DFT code, r²SCAN single point with band energies (12 atoms, 63 k-points, bands at 17 k-points, spin-polarised): 34 s on 4 vCPUs (Intel Xeon).", "Our DFT code, r²SCAN+SOC single point with band energies, 2 runs (12 atoms, 63 k-points): 32 s (with a search for the band edges over many further k-points) and 78 s (bands at 17 k-points) on 16 vCPUs (Intel Xeon).", "Together these used 2.2 vCPU-hours."]}}